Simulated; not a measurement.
{"material": "amorphous W₅₁Y₂₀P₁₇Al₁₂", "nominal_atomic_percent": {"Al": 12.0, "P": 17.0, "W": 51.0, "Y": 20.0}, "how_its_cells_were_made": "The learned potential PET-MAD-S 1.6 cooled 6 melts of about 100 atoms (starting temperature 2900 to 3300 K) at 32 to 36 K/ps, with its pressure corrected to DFT's, to 45% of their starting temperature, and then to 300 K in a few ps. VASP, in r²SCAN at one k-point, without spin, then relaxed each glass's atoms and volume at 0 K. So fast a quench leaves more disorder than a real glass has, and the composition may really crystallise or unmix.", "caution": "Some of these results are doubtful; see the notes after them.", "cell": "Number 6 of 6. One cell's values scatter about the glass's.", "atoms_in_the_cell": {"Al": 12, "P": 17, "W": 52, "Y": 21}, "structure": {"method": "A learned potential's quench, relaxed in r²SCAN by VASP.", "cubic_cell_side_angstrom": 12.382, "positions_angstrom": {"Al": [[6.69, 9.67, 9.23], [8.43, 6.42, 4.21], [3.1, 3.62, 4.89], [7.25, 11.51, 7.53], [4.05, 5.06, 1.12], [5.48, 9.54, 11.81], [5.14, 10.85, 3.63], [3.23, 1.14, 6.6], [5.96, 7.68, 7.59], [0.77, 6.67, 6.67], [10.07, 12.31, 11.03], [7.04, 9.82, 1.59]], "P": [[9.83, 1.65, 0.71], [0.16, 2.57, 8.43], [1.26, 0.39, 3.09], [2.82, 10.87, 8.94], [0.08, 11.91, 10.79], [11.33, 8.74, 4.96], [5.53, 2.1, 1.72], [11.53, 5.63, 3.04], [4.08, 3.49, 9.49], [0.41, 3.6, 0.73], [2.54, 7.42, 1.95], [10.76, 10.77, 2.14], [9.52, 1.23, 4.91], [2.13, 7.27, 10.37], [3.48, 0.39, 12.19], [5.5, 0.8, 7.4], [7.73, 4.57, 2.95]], "W": [[10.86, 9.99, 12.06], [0.9, 7.17, 3.99], [6.62, 5.22, 8.62], [7.68, 1.41, 11.75], [0.82, 1.88, 6.22], [5.39, 5.0, 11.14], [11.45, 10.18, 7.13], [9.6, 3.94, 5.09], [11.32, 4.76, 7.5], [3.85, 6.28, 3.77], [3.22, 11.52, 1.97], [5.28, 4.12, 3.32], [11.51, 0.21, 8.55], [4.99, 2.38, 11.66], [3.33, 7.53, 6.48], [10.82, 7.69, 7.79], [9.43, 10.28, 9.23], [7.9, 3.73, 10.72], [7.62, 11.25, 11.36], [10.68, 2.17, 6.8], [8.49, 5.99, 6.86], [5.62, 12.13, 0.98], [4.01, 8.72, 9.41], [6.11, 7.36, 10.4], [6.28, 2.33, 9.24], [5.01, 3.24, 7.09], [8.72, 3.54, 7.98], [3.17, 8.99, 4.04], [8.39, 7.67, 8.97], [2.53, 11.65, 4.71], [1.23, 9.39, 5.66], [1.61, 8.72, 8.26], [6.71, 3.95, 0.73], [7.58, 1.78, 6.43], [11.93, 9.86, 9.64], [3.81, 7.33, 11.99], [8.89, 11.72, 1.06], [0.39, 4.38, 5.11], [9.6, 12.02, 6.91], [4.0, 6.18, 8.94], [7.03, 4.13, 5.35], [10.54, 7.74, 10.8], [1.73, 4.96, 2.86], [8.65, 0.98, 9.15], [5.05, 5.59, 6.1], [8.17, 6.19, 11.45], [10.79, 6.37, 5.36], [1.35, 11.58, 7.19], [0.09, 6.54, 9.38], [4.3, 9.18, 1.72], [8.27, 8.81, 11.64], [9.76, 5.53, 9.5]], "Y": [[6.48, 6.84, 1.43], [9.92, 8.18, 2.25], [0.81, 9.75, 2.37], [11.68, 2.57, 3.23], [2.8, 2.29, 1.81], [12.25, 0.4, 0.85], [8.15, 11.34, 4.06], [11.65, 11.78, 4.67], [5.13, 11.99, 9.99], [0.33, 6.73, 0.48], [9.84, 4.5, 1.02], [8.03, 1.9, 2.75], [4.48, 10.45, 6.71], [2.15, 1.14, 9.68], [2.19, 10.21, 11.6], [2.18, 4.47, 11.17], [6.01, 8.11, 4.52], [10.91, 2.86, 10.51], [5.15, 1.25, 4.42], [8.68, 9.02, 6.2], [2.18, 4.24, 7.62]]}}, "density": {"method": "The volume that VASP's r²SCAN gave after the learned potential's quench.", "known_error": "Against 31 measured amorphous metals it was 3% high on average, and its root-mean-square error in a change was 9%.", "g_per_cm3": 10.7}, "resistivity": {"method": "Calculated by the Kubo–Greenwood formula, in r²SCAN without spin, by our plane-wave PAW DFT code, at 500 eV on a shifted 3×3×3 mesh. The formula's delta function is broadened to a half-width of 0.1 eV at 1/e of its height. The conductivity is averaged over the axes. The structure is VASP's relaxed one, with no thermal motion, so the temperature enters only by the Fermi function. Spin–orbit coupling, localisation beyond the cell, and a real sample's impurities, voids and surfaces are left out.", "known_error": "It narrowly missed our bar on 93 measured amorphous metals with under 40% of Mn, Fe and Co. It was about 10% low on average, and the root-mean-square error of the logarithm was 26% (32% among films), against 53% for one constant. By a split made afterwards, the 71 that are based on transition metals give 21% against 28%, with 83% of clearly different pairs in the right order, where our bar is 85%. All ten that measure over 300 µΩ cm came out at 0.4 to 0.7 of that. Only one of the 93 held nitrogen, and none was a boride or phosphide of an early transition metal.", "cautions": ["Some of these results are doubtful; see the notes after them."], "at_300_k_microohm_cm": 225.0, "at_other_broadenings_microohm_cm": {"0.05 eV": 240.0, "0.2 eV": 214.0, "0.4 eV": 205.0}, "notes_on_the_results": {"cautions": ["In this cell, the program found no broadening at which the conductivity is level at 300 K.", "The ten checked alloys that were calculated at over 200 µΩ cm came out at 0.5 to 1.4 of their measured values, and mostly too low."]}}, "density_of_states": {"method": "Our sums over the same levels, in r²SCAN without spin, by our plane-wave PAW DFT code, each broadened by exp(−x²/s²) with s = 0.15 eV, and counting both spins.", "known_error": "It wasn't checked against measurements. A measured Sommerfeld coefficient is larger than the bare one, by the electrons' coupling to vibrations and spins.", "at_the_fermi_level_per_ev_and_atom": 0.57}, "notes_on_the_results": {"caution": ["Some or all of this alloy's cells have partly unmixed, into domains about as wide as a cell. So the values can depend on the cell's size, and needn't be a uniform glass's."]}, "run_times": ["r²SCAN ground state and Kubo–Greenwood sums in our DFT code (102 atoms): 258 s on 16 vCPUs (AMD EPYC)."]}